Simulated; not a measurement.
{"formula": "Sr3Fe2RuO9", "space_group": "P-3m1", "property": "relaxed structure and formation energy", "method": {"name": "r²SCAN", "program": "dft", "known_error": "On oxides and halides in our tests, it missed measured formation enthalpies by 0.07 eV per atom and volumes by 1% on average. Its competing phases and elements may have used any of our builds. Put on one zero, their energies agreed within 0.13 meV per atom in nine of ten, but about one magnetic run in fifty ended in another state."}, "notes": ["A learned potential took the relaxation's first steps, and DFT finished it. No distortion of lower symmetry was looked for, except any that an order of spins or orbitals brings, so the crystal may be unstable against one.", "The hull is built from a list of measured and predicted phases of these elements, in the same method. Most of those were relaxed by a learned potential and then loosely by DFT, which in a few left the potential's cell as it was.", "In our tests the cohesive energies of 22 transition metals missed by 0.4 eV per atom on average, and a compound carries its elements' errors in proportion.", "A label such as Sr1 counts that element's sites, in the structure's order.", "Without a U, r²SCAN can turn an insulating oxide or halide with moments into a metal.", "The calculation leaves out spin–orbit coupling, which is strong on Ru, and can change or remove the moments, and with them the order and any gap.", "r²SCAN can give a metal moments that are too large, or that the real one lacks, and can choose the wrong order."], "caution": "Some of these results are doubtful; see the notes after them.", "values": {"formation_energy_eV_per_atom": -2.23, "energy_above_hull_meV_per_atom": 12, "cohesive_energy_eV_per_atom": 5.34, "band_gap_eV": 0.0, "states_at_fermi_level_per_eV_per_atom": 0.02, "unenhanced_sommerfeld_coefficient_mJ_per_K2_per_mol_of_atoms": 0.05, "density_g_per_cm3": 5.81, "volume_Å3_per_atom": 11.81, "magnetic_order": "antiferromagnetic", "kind_of_order_is_decided_in_this_method": true, "net_moment_μB_per_formula_unit": 0.0, "dimensions_of_bonding": 3, "is_polar": false, "nearest_neighbours_Å": {"Fe–O": 1.92, "Ru–O": 1.94, "Sr–O": 2.74}, "neighbours": {"Sr1": "12 O (6 at 2.75 and 6 at 2.76 Å) [SrO₁₂ cuboctahedron]", "Sr2": "12 O (3 at 2.74, 6 at 2.75 and 3 at 2.76 Å) [SrO₁₂ cuboctahedron]", "Fe": "6 O (3 at 1.92 and 3 at 1.99 Å) [FeO₆ octahedron]", "Ru": "6 O at 1.94 Å [RuO₆ octahedron]", "O1": "2 Fe at 1.92 Å (180° apart) and 4 Sr (2 at 2.74 and 2 at 2.75 Å)", "O2": "1 Ru at 1.94 Å, 1 Fe at 1.99 Å (Ru–O–Fe 178°) and 4 Sr (2 at 2.75 and 2 at 2.76 Å)"}, "shortest_distances_of_other_pairs_Å": {"Sr–Fe": 3.31, "Sr–Ru": 3.38, "Fe–Fe": 3.83, "Sr–Sr": 3.89, "Fe–Ru": 3.93}, "lowest_mixture_of_other_formulas": [{"formula": "Sr2FeRuO6", "space_group": "I4/m", "share_of_atoms": 0.667, "formation_energy_eV_per_atom": -2.222, "structure_is_from": "our own calculations"}, {"formula": "SrFeO3", "space_group": "Pm-3m", "share_of_atoms": 0.333, "formation_energy_eV_per_atom": -2.282, "structure_is_from": "the Materials Project"}], "energy_above_that_mixture_meV_per_atom": 12}, "structure": {"cell": {"a": 5.504, "c": 6.751}, "sites": [["Sr", "1a", 0, 0, 0], ["Sr", "2d", "1/3", "2/3", 0.3311], ["Fe", "2d", "1/3", "2/3", 0.8414], ["Ru", "1b", 0, 0, 0.5], ["O", "3e", 0.5, 0, 0], ["O", "6i", 0.1662, 0.8338, 0.6653]], "relaxed_in": "r²SCAN", "before_relaxation": {"source": "a calculated one from the Alexandria database", "space_group": "P-3m1", "cell": {"a": 5.611, "c": 6.89}, "sites": [["Sr", "1a", 0, 0, 0], ["Sr", "2d", "1/3", "2/3", 0.3252], ["Fe", "2d", "1/3", "2/3", 0.8425], ["Ru", "1b", 0, 0, 0.5], ["O", "3e", 0.5, 0, 0], ["O", "6i", 0.1647, 0.8353, 0.6621]]}}, "notes_on_the_results": {"notes": ["The states at the Fermi level are averaged over about 0.1 eV. Its bands overlap so little that this average may be what gives it most of them, so they and the Sommerfeld coefficient are only rough.", "In r²SCAN+U the crystal comes out ferrimagnetic instead.", "Through its 12 O, Sr1 shares faces with 6 Sr, 6 Fe and 2 Ru, and corners with 12 Sr. Through its 12 O, Sr2 shares faces with 6 Sr, 5 Fe and 3 Ru, and corners with 12 Sr. Through its 6 O, Fe shares faces with 8 Sr, and corners with 3 Fe (Fe–O–Fe 180°) and 3 Ru. Through its 6 O, Ru shares faces with 8 Sr, and corners with 6 Fe.", "The formation energy is relative to fcc Sr (ferromagnetic in r²SCAN, unlike the real metal; the moments lower that metal by about 8 meV per Sr atom), ferromagnetic bcc Fe, hcp Ru and O₂ molecules.", "Another structure of this formula, one from the Materials Project in space group P4/mmm, lies 19 meV per atom above the crystal.", "The relaxed crystal is itself among the listed phases, one from Alexandria.", "In its magnetic order, a distortion strains the crystal by up to 2.5% and shifts atoms by up to 0.08 Å, which is averaged out in the structure that is given. Before that averaging, Fe has 6 O at 1.90 to 2.11 Å.", "It has no gap, as the valence and conduction bands overlap, by at least 0.10 eV."]}, "run_times": {"relaxation_and_ground_state": ["The learned potential PET-OMat, first guess at the structure, which DFT may not use (15 atoms): 10 s on 4 vCPUs (Intel Xeon).", "r²SCAN single point, 6 runs (15 atoms): from 11 s (135 k-points, light settings) to 21 s (135 k-points, spin-polarised, light settings) on 4 vCPUs (AMD EPYC), summing to 89 s.", "r²SCAN single point, 11 runs (spin-polarised): from 8 s (30 atoms, 72 k-points, light settings) to 27 s (30 atoms, 144 k-points) on 16 vCPUs (AMD EPYC), summing to 2.8 min.", "r²SCAN relaxation, 6 runs (spin-polarised): from 14 s (15 atoms, 288 k-points, 6 steps) to 46 s (30 atoms, 120 k-points, 7 steps) on 16 vCPUs (AMD EPYC), summing to 3.0 min.", "r²SCAN single point with band energies, 3 runs (30 atoms, 144 k-points, spin-polarised): from 31 s (bands at 30 k-points) to 54 s (bands at 112 k-points) on 16 vCPUs (AMD EPYC), summing to 2.0 min.", "Together these used 2.2 vCPU-hours."]}}